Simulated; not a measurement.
{"formula": "K2PaUS6", "space_group": "P4/mmm", "property": "magnetic ground state among collinear orders", "method": {"name": "r²SCAN+rVV10", "program": "dft", "known_error": "On compounds of Ce, Yb and the actinides in our tests, it told rightly whether a magnet has a net moment or is an antiferromagnet in 29 of 41, and gave moments to 30 of 43 that have no magnetic order. Its competing phases and elements may have used any of our builds. Put on one zero, their energies agreed within 0.13 meV per atom in nine of ten, but about one magnetic run in fifty ended in another state."}, "notes": ["The moments are spins alone, and a site's is that within a sphere whose radius is about 0.4 of its atom's shortest bond.", "A label such as S3 counts that element's sites, in the structure's order.", "The values with spin–orbit coupling rest on a further run, with no atom moved and the spins started along c. All the others leave it out. A small change in an actinide's spin doesn't show that the coupling matters little.", "Few compounds of Pa have been made, so a missing competing phase is likelier than usual.", "A partly filled 5f shell has several states in r²SCAN, and a calculation can end in one that is up to 0.1 eV per atom above the lowest, with another gap and another ranking of the magnetic orders.", "The moments on uranium are the spins alone, without the orbital moment, which opposes the spin and is usually as large or larger. The real moments on uranium, and their order, may be quite different, or they may vanish.", "r²SCAN puts the filled 5f levels of uranium too high and the empty ones too low, so the real gap may be much wider than r²SCAN's.", "With spin–orbit coupling a gap in r²SCAN+rVV10 is usually too narrow, so it needn't be nearer the real one than the gap without."], "structure": {"cell": {"a": 7.35, "c": 5.196}, "sites": [["K", "2e", 0, 0.5, 0.5], ["Pa", "1a", 0, 0, 0], ["U", "1c", 0.5, 0.5, 0], ["S", "1b", 0, 0, 0.5], ["S", "1d", 0.5, 0.5, 0.5], ["S", "4j", 0.251, 0.251, 0]], "relaxed_in": "r²SCAN+rVV10", "starting_structure": "a calculated one from the Alexandria database"}, "values": {"magnetic_order": "antiferromagnetic", "kind_of_order_is_decided_in_this_method": false, "net_moment_μB_per_formula_unit": 0.0, "site_moments_μB": {"U": [1.16, -1.16], "S3": [0.03, -0.03]}, "with_spin_orbit": {"sizes_of_spin_moments_μB": {"U": 1.06}}, "without_it_on_the_same_k_points": {"sizes_of_spin_moments_μB": {"U": 1.17}}, "list_of_orders": null}, "ground_state": {"method": "r²SCAN+rVV10", "program": "dft", "energy_above_hull_meV_per_atom": 22}, "notes_on_the_results": {"notes": ["The magnetic order is undecided, since the states that were compared may fill their orbitals differently. The values are for the one that ends lowest. Spins are opposed in all of the U–U pairs at 5.20 Å and in none at 7.35 Å. The spins form alternating (001) layers, 5.2 Å apart. The pairs that S bridges at over 140° are U–S–U at 5.20 Å (180°), all opposed.", "This is the lowest state found from seven collinear starts. With the two compared states relaxed and with the full k-points, this state lies 8.4 meV per U below parallel spins.", "Two rougher runs on one structure, from the same starting spins, ended 31 meV per atom apart, probably in different states of the electrons, so the differences between the crystal's magnetic orders are in doubt."]}}